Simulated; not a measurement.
{"material": "amorphous Sb₂₇Si₁₉Se₅₄", "nominal_atomic_percent": {"Sb": 27.0, "Se": 54.0, "Si": 19.0}, "how_its_cells_were_made": "A learned potential (a NEP) cooled 6 melts of about 100 atoms (starting temperature 1200 K) at 0.7 K/ps, under 0.3 GPa, and another, PET-MAD, annealed them. VASP, in r²SCAN+rVV10 without spin, then relaxed each glass's atoms and volume at 0 K. The melts were cooled under a load, which was chosen to bring six trial glasses near their measured densities. So fast a quench leaves more disorder than a real glass has, and the composition may really crystallise or unmix.", "cell": "Number 3 of 6. One cell's values scatter about the glass's.", "atoms_in_the_cell": {"Sb": 26, "Se": 53, "Si": 19}, "structure": {"method": "A learned potential's quench, last relaxed in r²SCAN+rVV10 by our DFT code.", "cubic_cell_side_angstrom": 14.52, "positions_angstrom": {"Sb": [[10.25, 3.78, 5.3], [5.52, 10.72, 11.34], [11.71, 5.62, 3.51], [10.72, 12.01, 7.23], [9.05, 8.1, 10.22], [1.97, 6.89, 6.47], [0.53, 9.15, 7.57], [6.32, 3.44, 8.59], [4.07, 7.3, 8.44], [6.41, 6.46, 5.56], [12.27, 12.92, 12.17], [6.49, 2.35, 4.99], [0.81, 6.85, 14.24], [8.7, 12.42, 9.34], [7.1, 9.98, 9.08], [2.89, 13.44, 9.4], [5.18, 8.94, 6.39], [7.59, 6.07, 8.17], [3.03, 8.64, 4.43], [4.67, 4.26, 6.32], [7.3, 12.62, 5.94], [10.28, 10.78, 11.05], [8.74, 10.12, 6.22], [0.67, 12.52, 13.64], [2.67, 13.83, 3.34], [10.92, 8.24, 7.95]], "Se": [[12.1, 10.51, 8.94], [2.64, 8.64, 13.51], [12.2, 3.28, 8.97], [9.37, 13.92, 4.86], [10.21, 13.94, 13.42], [2.38, 4.88, 0.24], [8.4, 12.84, 1.47], [0.09, 11.32, 2.63], [8.32, 4.97, 12.02], [0.03, 0.36, 8.33], [9.5, 8.97, 14.48], [8.99, 7.65, 3.48], [1.45, 6.23, 10.86], [4.2, 6.65, 3.03], [12.96, 3.69, 2.27], [6.94, 6.12, 0.83], [0.59, 7.25, 2.3], [2.92, 0.8, 5.73], [4.5, 0.75, 2.17], [1.93, 11.1, 6.13], [5.51, 14.35, 13.11], [13.63, 5.61, 5.29], [5.78, 11.78, 4.0], [8.2, 1.37, 10.88], [11.32, 2.74, 12.8], [2.94, 12.39, 0.57], [10.38, 5.5, 0.64], [13.7, 1.94, 5.29], [6.29, 8.16, 12.44], [12.27, 5.88, 11.87], [13.24, 6.88, 8.42], [6.04, 9.87, 1.1], [2.36, 1.29, 13.6], [11.81, 14.19, 2.08], [5.36, 12.84, 9.52], [5.18, 3.47, 12.2], [14.07, 9.11, 11.45], [8.17, 4.01, 3.83], [7.95, 2.51, 0.03], [1.37, 3.52, 7.8], [13.36, 9.31, 5.54], [3.07, 9.43, 9.79], [3.42, 1.4, 10.04], [7.88, 1.95, 7.14], [1.58, 12.03, 11.33], [0.21, 2.9, 11.34], [13.52, 13.17, 5.33], [11.63, 14.51, 10.19], [9.98, 5.42, 7.41], [7.78, 11.52, 12.69], [0.61, 0.5, 2.29], [2.02, 3.84, 3.76], [11.11, 10.81, 3.09]], "Si": [[1.78, 8.46, 11.44], [1.0, 1.58, 6.61], [7.39, 2.93, 12.36], [3.83, 14.43, 0.15], [2.26, 5.68, 2.37], [10.31, 0.97, 11.78], [8.9, 7.18, 1.23], [0.0, 11.15, 4.93], [4.14, 1.42, 12.18], [7.37, 11.07, 2.5], [9.09, 9.93, 3.67], [12.59, 3.71, 11.17], [14.36, 2.49, 9.14], [14.3, 3.8, 4.1], [8.4, 4.73, 14.29], [10.15, 12.88, 2.95], [7.39, 9.54, 13.77], [13.81, 7.0, 10.62], [13.73, 13.41, 3.08]]}}, "density": {"method": "The volume that VASP's r²SCAN+rVV10 gave after the learned potential's quench.", "known_error": "It was about 4% under the measured density in 32 chalcogenide glasses and films.", "g_per_cm3": 4.28}, "thermal_conductivity": {"method": "Calculated by the harmonic theory of Allen and Feldman, in r²SCAN+rVV10 without spin, by our plane-wave PAW DFT code. That relaxed the cell's atoms again at its volume, to 0.003 eV/Å, and found its force constants by perturbation theory, at 300 eV and Γ. They were interpolated to 4×4×4 wavevectors. The long-ranged forces of the Born charges are left out in this cell, where the filled and empty levels at that k-point, which may be a defect's, lie within 0.5 eV, and the levels there are smeared by 0.05 eV. A mode's diffusivity sums its couplings to the others by the heat flux, and we gave that sum's delta function a Gaussian's standard deviation of 0.44 meV, which is four spacings of the lower half of the modes. The modes have Bose–Einstein statistics, and the structure is frozen at every temperature. Anharmonicity, the long free paths of sound waves, any electrons' heat and a film's interfaces are left out.", "known_error": "It usually reads low, and it failed its check on changes. For about 35 chalcogenide glasses and films at room temperature, it gave a median of about 0.75 of the measured value, and 0.6 to 1.15 for eight in ten. Most bulk selenides read about 0.7, as did Ge₂Sb₂Te₅, the best-measured film, while one laboratory's films and two Te-rich glasses mostly read high. It followed the changes among bulk Ge–Ga–Se glasses, but among like tellurides it did worse than assuming none. Other temperatures are unchecked, and many such glasses soften or crystallise below 600 K.", "at_300_k_w_per_m_k": 0.129, "along_x_y_and_z_at_300_k_w_per_m_k": [0.13, 0.114, 0.143], "by_temperature_w_per_m_k": {"100 K": 0.115, "150 K": 0.122, "200 K": 0.125, "250 K": 0.127, "300 K": 0.129, "400 K": 0.13, "500 K": 0.131, "600 K": 0.131}}, "run_times": ["r²SCAN+rVV10 relaxation, perturbation theory and Allen–Feldman sums in our DFT code (98 atoms): 824 s on 16 vCPUs (AMD EPYC)."]}